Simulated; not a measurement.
{"formula": "BaIrSn2Ge", "space_group": "I4mm", "property": "orbital make-up of the electronic states", "method": {"name": "r²SCAN, with Löwdin's projections of the states", "program": "our DFT code", "known_error": "In our tests on 61 crystals, our DFT code and VASP agreed within 0.05 eV on a centre and 1 point on a share nine times in ten, but another choice of orbitals often changes a share by 10 to 60% of itself, and typically moves a centre by 0.1 eV, or by 0.3 for an early metal's d and 0.7 for a metal's p."}, "notes": ["Our DFT code projects the states on free atoms' orbitals, made orthogonal by Löwdin's method, and our own script averages over energy, so counts and shares are approximate.", "A shell's centre is the mean energy of the middle 80% of its filled states, over all its element's atoms, and its marks are the means around their 10% and 90% points. Its count includes its share of the bonds, so a formally empty shell has one too.", "Energies are from the Fermi level, and states are counted down to −12 eV, or −17 for Ba 5p, Sn 5s, Sn 5p, Ge 4s and Ge 4p. A shell may have gaps between its marks, so its centre is a mean and needn't be a level. Weight in a distant band can pull a mark far out, and the centre too.", "Densities of states are of both spins, and are converged to about 5%, except beside narrow peaks and in dips. Those at the Fermi level are averaged over about 0.1 eV, so beside a steep edge they take in its tail.", "The rest of the states lies in shells that aren't named, such as most elements' outer s, or in no orbital, as between the atoms. Most metals' empty p shells aren't projected on, so their neighbours' counts and shares take in part of that weight.", "The empty d shell of Ba is projected on for the shares, and not for the counts.", "The d shell of Ba is wide enough to take in part of the neighbours' states, so its weight at the Fermi level can be too high.", "These states are calculated without spin–orbit coupling, which would split Ba 5p, Ir 5d and Sn 5p."], "values": {"filled_shells": {"Ba 5p": {"electrons_per_atom": 6.0, "centre_eV": -13.33, "lower_mark_eV": -13.5, "upper_mark_eV": -12.2}, "Ir 5d": {"electrons_per_atom": 8.2, "centre_eV": -2.63, "lower_mark_eV": -4.4, "upper_mark_eV": -1.1}, "Sn 5s": {"electrons_per_atom": 1.5, "centre_eV": -7.16, "lower_mark_eV": -9.8, "upper_mark_eV": -2.2}, "Sn 5p": {"electrons_per_atom": 2.7, "centre_eV": -2.98, "lower_mark_eV": -7.9, "upper_mark_eV": -0.5}, "Ge 4s": {"electrons_per_atom": 1.6, "centre_eV": -8.23, "lower_mark_eV": -10.1, "upper_mark_eV": -3.8}, "Ge 4p": {"electrons_per_atom": 2.9, "centre_eV": -2.69, "lower_mark_eV": -6.9, "upper_mark_eV": -0.7}}, "states_at_the_fermi_level_per_eV_per_atom": 0.4, "mean_states_per_eV_per_atom_in_ranges_from_the_fermi_level": {"−1.5 to 0 eV": 0.6, "−0.3 to 0 eV": 0.46, "0 to 0.3 eV": 0.35, "0 to 1.5 eV": 0.29}, "shares_at_the_fermi_level_percent": {"Sn 5p": 33, "Ir 5d": 21, "Ge 4p": 17, "Ba 5d": 14, "Sn 5s": 7, "Ge 4s": 2, "the rest": 6}, "states_at_the_fermi_level_per_eV_per_atom_of_its_element": {"Ba 5d": 0.28, "Ir 5d": 0.42, "Sn 5s": 0.073, "Sn 5p": 0.33, "Ge 4s": 0.032, "Ge 4p": 0.35}}, "structure": {"cell": {"a": 4.779, "c": 10.905}, "sites": [["Ba", "2a", 0, 0, 0], ["Ir", "2a", 0, 0, 0.3515], ["Sn", "4b", 0, 0.5, 0.2438], ["Ge", "2a", 0, 0, 0.5705]], "relaxed_in": "r²SCAN", "starting_structure": "a calculated one from the Open Quantum Materials Database"}, "ground_state": {"method": "r²SCAN", "program": "our DFT code", "energy_above_hull_meV_per_atom": 0, "magnetic_order": "none"}, "notes_on_the_results": {"notes": ["Within 1.5 eV of the Fermi level the density of states, per eV and atom and averaged over about 0.1 eV, is highest (0.93) at the lower end of that range. Within 1.5 eV of the Fermi level it is lowest (0.22) at +1.45 eV."]}, "run_times": {"this_property": ["Our DFT code, r²SCAN single point with density of states, 2 runs (5 atoms, 8×8×8 k-mesh, 15×15×15 k-mesh for the density of states): 51 to 53 s each on 4 vCPUs (AMD EPYC).", "Of these, the runs added for the analysis of the shells (methods run: r²SCAN) used 3.5 vCPU-minutes.", "Of these, the runs added for the analysis of the Fermi level (methods run: r²SCAN) used 3.4 vCPU-minutes.", "A calculation may also rest on runs that weren't added for it."]}}